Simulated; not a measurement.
{"formula": "Cr3Si", "space_group": "Pm-3n", "property": "the formation energy and the cohesive energy", "method": {"name": "the RPA on formation and cohesion, starting from the crystal as relaxed in r²SCAN", "program": "VASP 6.6.1", "as_run": ["VASP calculated the energy by the RPA, with exact exchange, on r²SCAN's orbitals, for the structure that r²SCAN relaxed, and moved no atom."], "in_general": "Exact exchange plus correlation in the random-phase approximation (RPA), on r²SCAN's orbitals, for the relaxed crystal, its elements and most free atoms, without vibrations. It takes metals and magnets. In our tests it missed 41 measured formation enthalpies by 0.05 eV per atom on average, and r²SCAN by 0.07. Twelve light insulators' cohesive energies were 0.1 to 0.4 eV per atom below the measurements in Goldzak et al. (2022). VASP gives the exchange and correlation energies. In a second check, our DFT code repeats them for the crystal and most elements, but no free atom. Our own scripts combine and extrapolate runs with several cutoffs, k-meshes, boxes and frozen cores.", "caveats": ["In our two tests on magnetic alloys the RPA was no surer than r²SCAN: both came within 0.02 eV per atom of CoPt's measured formation enthalpy, and bound FePt about 0.1 too strongly.", "The error is judged from the changes with the k-mesh and from tests against a second program. The cohesive energy's error also has an allowance for the free atoms, which is largest, and partly a guess, for an open d shell. Both errors leave out the RPA's own error."]}, "notes": ["VASP calculated the energy by the RPA, with exact exchange, on r²SCAN's orbitals, for the structure that r²SCAN relaxed, and moved no atom.", "In our two tests on magnetic alloys the RPA was no surer than r²SCAN: both came within 0.02 eV per atom of CoPt's measured formation enthalpy, and bound FePt about 0.1 too strongly.", "Each code has its own such shift, which cancels in a formation energy as far as the atoms keep their elements' moments.", "The error is judged from the changes with the k-mesh and from tests against a second program. The cohesive energy's error also has an allowance for the free atoms, which is largest, and partly a guess, for an open d shell. Both errors leave out the RPA's own error. The calculations went as far as 64 k-points for Cr₃Si."], "values": {"formation_energy_by_the_RPA_in_eV_per_atom": null, "cohesive_energy_by_the_RPA_in_eV_per_atom": null}, "structure": {"cell": {"a": 4.509}, "sites": [["Cr", "6c", 0.25, 0, 0.5], ["Si", "2a", 0, 0, 0]], "relaxed_in": "r²SCAN", "starting_structure": "a measured one from the Crystallography Open Database"}, "notes_on_the_results": {"notes": ["Formation energy by the RPA: −0.30 ± 0.06 eV per atom, from antiferromagnetic bcc Cr (space group Im-3m) and Si (space group Fd-3m), whose energies were found beforehand. r²SCAN makes the moments of metallic Cr too large, so the magnetic part of its energy is the RPA's on PBEsol's orbitals, which in VASP lowers the metal's energy by 0.10 eV for each Cr atom. Solid Si is as r²SCAN+rVV10 relaxed it, and Cr as PBE did.", "This result is too unsure to count as a result, since Cr₃Si's electrons didn't settle in the same state in all of its runs.", "r²SCAN itself gives a formation energy of −0.161 eV per atom.", "Cohesive energy by the RPA: 4.13 ± 0.10 eV per atom, from free atoms, without zero-point motion. For comparison, it gives 3.62 for antiferromagnetic bcc Cr and 4.46 for Si, in eV per atom.", "r²SCAN itself gives a cohesive energy of 3.94 eV per atom.", "Cr₃Si was run with spin, in the magnetic order that it was relaxed in, and r²SCAN's orbitals give it up to 1.0 μB on an atom.", "The energy of Cr₃Si is lowered by an estimated 0.04 eV per atom, in step with its pure elements' when their magnetism is taken from PBEsol's orbitals, which give truer moments."]}, "run_times": {"this_calculation": ["Choice of k-meshes: 1 s on 4 vCPUs (AMD EPYC).", "VASP, r²SCAN ground state, 2 runs (8 atoms, spin-polarised): 38 s (2×2×2 k-mesh) and 36 min (18×18×18 k-mesh) on 16 vCPUs.", "VASP, RPA@r²SCAN total energy with its ground state (8 atoms, 2×2×2 k-mesh, 460 eV cutoff, all bands, 307 eV response cutoff, spin-polarised): 15 min on 32 vCPUs (Intel Xeon).", "VASP, EXX@r²SCAN energy with its ground state, 2 runs (8 atoms, 2×2×2 k-mesh, spin-polarised): 56 to 82 s each on 16 vCPUs.", "VASP, RPA@r²SCAN total energy at reduced cutoffs with its ground state (8 atoms, 2×2×2 k-mesh, 380 eV cutoff, bands to 220 eV, 150 eV response cutoff, spin-polarised): 2.7 min on 16 vCPUs (AMD EPYC).", "VASP, RPA@r²SCAN total energy at reduced cutoffs with its ground state, 2 runs (8 atoms, 380 eV cutoff, bands to 220 eV, 150 eV response cutoff, spin-polarised): 8.0 min (3×3×3 k-mesh) and 38 min (4×4×4 k-mesh) on 32 vCPUs (AMD EPYC).", "Together these used 44 vCPU-hours."]}}